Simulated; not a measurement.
{"formula": "MnPt", "space_group": "P4/mmm", "property": "relaxed structure and ground state", "method": {"name": "vdW-DF-cx", "program": "VASP 6.6.1", "in_general": "The crystal is relaxed with density functional theory in VASP, a plane-wave PAW code, using vdW-DF-cx, a nonlocal van der Waals functional, with spin. DFT starts from a learned potential's guess (PET-MAD or PET-OMat) where that lies near the starting structure, and from the starting structure too where the guess goes far. A few collinear magnetic orders are tried wherever a moment survives, and the relaxation keeps the starting symmetry unless such an order lowers it. All this is at 0 K, for perfectly ordered crystals, without zero-point energy, spin–orbit coupling or a Hubbard U. VASP gives the energies, forces and stresses, and our own optimiser moves the atoms and the cell, with the stress corrected for the finite cutoff.", "caveats": ["This functional's exchange is a GGA's, which makes a magnetic insulator's gap far too narrow, or closes it. In our test rev-vdW-DF2 gave NiCl₂ 1.0 eV, where HSE06 gave 4.2."]}, "notes": ["This functional's exchange is a GGA's, which makes a magnetic insulator's gap far too narrow, or closes it. In our test rev-vdW-DF2 gave NiCl₂ 1.0 eV, where HSE06 gave 4.2."], "values": {"volume_Å3_per_atom": 14.11, "density_g_per_cm3": 14.71, "formation_energy_eV_per_atom": -0.456, "band_gap_eV": 0.0, "magnetic_order": "antiferromagnetic", "net_spin_moment_μB_per_formula_unit": 0.0, "largest_atomic_spin_moment_μB": 3.59}, "structure": {"cell": {"a": 2.769, "c": 3.68}, "sites": [["Mn", "1a", 0, 0, 0], ["Pt", "1d", 0.5, 0.5, 0.5]], "relaxed_in": "vdW-DF-cx", "starting_structure": "a measured one from the Crystallography Open Database", "before_relaxation": {"space_group": "P4/mmm", "cell": {"a": 2.83, "c": 3.66}, "sites": [["Mn", "1a", 0, 0, 0], ["Pt", "1d", 0.5, 0.5, 0.5]]}}, "measured": ["Measured at an unlisted temperature: a = 2.830 Å and c = 3.660 Å (Philosophical Magazine, Serie 8 10, 291, 1964; COD 1523307). The relaxed volume is 3.7% smaller."], "notes_on_the_results": {"notes": ["Relaxed MnPt: space group P4/mmm, 2 atoms in the primitive cell, 14.11 Å³ per atom, 14.71 g/cm³", "Neighbours: Mn has 8 Pt at 2.69 Å and 4 Mn at 2.77 Å [cuboctahedron]. Pt has 8 Mn at 2.69 Å and 4 Pt at 2.77 Å [cuboctahedron].", "Formation energy: −0.456 eV per atom, from antiferromagnetic fcc Mn (space group Fm-3m, not its usual form) and fcc Pt (space group Fm-3m).", "Magnetism: antiferromagnetic, with no net moment. Spins are opposed in all of the Mn–Mn pairs at 2.77 Å and in none at 3.68 Å. The spins form alternating (110) layers, 2.0 Å apart. The moments within atomic spheres, whose radii are about 0.4 of each atom's shortest bond and so grow with it, are Mn ±3.59 μB.", "This is the lowest state found from 14 collinear starts. On one structure close to the final one, rougher runs with fewer k-points give the states these energies in meV per Mn, by the share of Mn–Mn pairs that are opposed: this order (all at 2.77 Å and none at 3.68 Å), −400; all at 2.77 Å and all at 3.68 Å, −320; none at 2.77 Å and all at 3.68 Å, −81; half at 2.77 Å and all at 3.68 Å, −76; parallel, 0. With each relaxed and with the full k-points, this state lies 349 meV per Mn below parallel spins.", "Band gap (vdW-DF-cx): none, so it is a metal. Its electrons could fill whole bands, but these overlap the next by at least 1.70 eV. The density of states at the Fermi level, averaged over about 0.1 eV, is 0.13 per eV per atom."]}, "run_times": {"this_calculation": ["VASP, vdW-DF-cx single point, 22 runs (spin-polarised, light settings): from 13 s (2 atoms, 150 k-points) to 3.1 min (8 atoms, 384 k-points) on 16 vCPUs, summing to 19 min.", "The learned potential PET-OMat, finite-difference Hessian to precondition DFT's relaxation, 6 runs: from 9 s (2 atoms) to 10 s (4 atoms) on 4 vCPUs (Intel Xeon), summing to 56 s.", "VASP, vdW-DF-cx relaxation, 6 runs (spin-polarised): from 2.2 min (2 atoms, 1,536 k-points, 3 steps) to 4.9 min (4 atoms, 336 k-points, 6 steps) on 16 vCPUs, summing to 22 min.", "VASP, vdW-DF-cx single point with band energies (4 atoms, 1,936 k-points, bands at 194 k-points, spin-polarised): 3.1 min on 16 vCPUs (Intel Xeon).", "Together these used 12 vCPU-hours."]}}